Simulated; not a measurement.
{"material": "amorphous B₂Hf₂O₇ on 4H-SiC", "family": "amorphous insulators on GaN and silicon carbide", "design": {"channel": "4H-SiC", "host": "Hf", "guest": "B", "share": 0.5, "nitrogen": 0}, "what": "one periodic stack of amorphous B₂Hf₂O₇ and 4H-SiC(0001), with two interfaces", "formula": "Hf18B18C120H24O75Si120", "method": "Quenched from the melt with the learned potential PET-MAD, and partly relaxed in r²SCAN with the channel's inner planes held. The barriers use this stack's line-up, HSE06 edges for the channel, and dielectric-dependent PBE0 edges for the vibrating glass. The channel is two mirrored halves, whose backs are capped with hydrogen and face each other across a gap.", "check_against_measurements": {"summary": "Barriers for holes were compared with 18 photoemission values from three groups, mostly of simple oxides on GaN. A change of insulator within one group's values was 0.63 eV off, against 1.03 eV for predicting no change, but among the metal oxides alone it was hardly better than predicting no change. Barriers for electrons failed the same check (1.6 eV off, no better than no change), and oxynitrides, the interface's own dipole and the other properties are unchecked.", "properties": {"barrier for holes": {"bar": "missed, with an error in a change of 0.63 eV, where 0.5 was allowed and predicting no change gives 1.03", "least_change_taken_as_resolved": "0.65 eV"}}, "failed": {"barrier for electrons": "an error in a change of 1.63 eV, against a bar of 0.50 and 1.60 for predicting no change"}}, "known_limit": "Against 12 measured cases on GaN and SiC, ten of this method's conduction edges were within about 0.8 eV, as often high as low. MgO's was about 3 eV too low, and that of an oxide of Al and Ti 1.5 eV too high. So a change in the barrier for electrons between insulators was no better than predicting none.", "caveats": ["By our own rule, a cell is partly crystallised if its cations' strongest Bragg peak is over half a perfect crystal's. Glassy ones have 0.15 to 0.4 of it, and some lie between.", "The hybrid's gaps of these glasses can miss those of real films by about 2 eV either way. Silica's is 9.9 eV against a measured 8.9 (Afanas'ev and Stesmans, 2000), and MgO's barriers on GaN are 2.3 eV for holes and 0.1 for electrons, against a measured 1.2 and 2.8 (Supardan and colleagues, 2019)."], "against_photoemission": "This very pair wasn't compared. In the check's Al₂Hf₂O₇ on 4H-SiC, the insulator's conduction edge over the channel's valence edge is 0.24 eV below one group's measured value, and the barrier for holes is 1.01 eV above one group's measured value. In the check's HfO₂ on 4H-SiC, the insulator's conduction edge over the channel's valence edge is 0.23 eV above one group's measured value, and the barrier for holes is 0.57 eV above one group's measured value. This design may miss by another amount.", "quench_ps": 13.8, "partly_crystallised": false, "strongest_bragg_peak_of_the_cations": 0.227, "barriers_ev": {"electrons": 1.919, "holes": 2.267}, "r2scan_gap_at_one_k_point_ev": 2.532, "largest_force_left_ev_angstrom": 0.074, "structure_from_learned_potential": {"lattice_angstrom": [[9.228, 5.328, 0.0], [-9.228, 5.328, 0.0], [0.0, 0.0, 45.651]], "sites_fractional": [["Si", 0.002, 0.5073, 0.6006], ["Si", 0.1662, 0.8358, 0.6019], ["Si", 0.006, 0.009, 0.5989], ["Si", 0.1632, 0.3279, 0.6014], ["Si", 0.3344, 0.6648, 0.6033], ["Si", 0.3343, 0.1697, 0.6], ["Si", 0.501, 0.5002, 0.6003], ["Si", 0.6727, 0.8373, 0.6017], ["Si", 0.5, 0.006, 0.6027], ["Si", 0.6662, 0.3355, 0.599], ["Si", 0.833, 0.6745, 0.5988], ["Si", 0.8332, 0.1717, 0.6009], ["C", 0.171, 0.6709, 0.5879], ["C", 0.3326, 0.0007, 0.5873], ["C", 0.17, 0.1704, 0.5852], ["C", 0.3314, 0.4981, 0.5882], ["C", 0.5022, 0.8357, 0.59], ["C", 0.5006, 0.3355, 0.5858], ["C", 0.6652, 0.6695, 0.5863], ["C", 0.8349, 0.0044, 0.5871], ["C", 0.6662, 0.168, 0.5863], ["C", 0.8339, 0.506, 0.5867], ["C", 0.0018, 0.8382, 0.5864], ["C", 0.0014, 0.3377, 0.5873], ["Si", 0.168, 0.6675, 0.5459], ["Si", 0.3331, 0.9998, 0.5457], ["Si", 0.1674, 0.1675, 0.5446], ["Si", 0.3324, 0.4994, 0.546], ["Si", 0.5002, 0.8338, 0.5465], ["Si", 0.4999, 0.3335, 0.5449], ["Si", 0.6661, 0.6672, 0.545], ["Si", 0.8331, 0.0007, 0.5454], ["Si", 0.6662, 0.1663, 0.5453], ["Si", 0.8334, 0.501, 0.5451], ["Si", 0.0008, 0.8344, 0.545], ["Si", 0.0004, 0.3341, 0.5456], ["C", 0.1667, 0.5, 0.5315], ["C", 0.3333, 0.8333, 0.5315], ["C", 0.1667, 1.0, 0.5315], ["C", 0.3333, 0.3333, 0.5315], ["C", 0.5, 0.6667, 0.5315], ["C", 0.5, 0.1667, 0.5315], ["C", 0.6667, 0.5, 0.5315], ["C", 0.8333, 0.8333, 0.5315], ["C", 0.6667, 1.0, 0.5315], ["C", 0.8333, 0.3333, 0.5315], ["C", 0.0, 0.6667, 0.5315], ["C", 0.0, 0.1667, 0.5315], ["Si", 0.1667, 0.5, 0.49], ["Si", 0.3333, 0.8333, 0.49], ["Si", 0.1667, 1.0, 0.49], ["Si", 0.3333, 0.3333, 0.49], ["Si", 0.5, 0.6667, 0.49], ["Si", 0.5, 0.1667, 0.49], ["Si", 0.6667, 0.5, 0.49], ["Si", 0.8333, 0.8333, 0.49], ["Si", 0.6667, 1.0, 0.49], ["Si", 0.8333, 0.3333, 0.49], ["Si", 0.0, 0.6667, 0.49], ["Si", 0.0, 0.1667, 0.49], ["C", 0.1667, 0.6667, 0.4762], ["C", 0.3333, 0.0, 0.4762], ["C", 0.1667, 0.1667, 0.4762], ["C", 0.3333, 0.5, 0.4762], ["C", 0.5, 0.8333, 0.4762], ["C", 0.5, 0.3333, 0.4762], ["C", 0.6667, 0.6667, 0.4762], ["C", 0.8333, 0.0, 0.4762], ["C", 0.6667, 0.1667, 0.4762], ["C", 0.8333, 0.5, 0.4762], ["C", 0.0, 0.8333, 0.4762], ["C", 0.0, 0.3333, 0.4762], ["Si", 0.1667, 0.6667, 0.4348], ["Si", 0.3333, 0.0, 0.4348], ["Si", 0.1667, 0.1667, 0.4348], ["Si", 0.3333, 0.5, 0.4348], ["Si", 0.5, 0.8333, 0.4348], ["Si", 0.5, 0.3333, 0.4348], ["Si", 0.6667, 0.6667, 0.4348], ["Si", 0.8333, 0.0, 0.4348], ["Si", 0.6667, 0.1667, 0.4348], ["Si", 0.8333, 0.5, 0.4348], ["Si", 0.0, 0.8333, 0.4348], ["Si", 0.0, 0.3333, 0.4348], ["C", 1.0, 0.5, 0.4212], ["C", 0.1667, 0.8333, 0.4212], ["C", 0.0, 0.0, 0.4212], ["C", 0.1667, 0.3333, 0.4212], ["C", 0.3333, 0.6667, 0.4212], ["C", 0.3333, 0.1667, 0.4212], ["C", 0.5, 0.5, 0.4212], ["C", 0.6667, 0.8333, 0.4212], ["C", 0.5, 1.0, 0.4212], ["C", 0.6667, 0.3333, 0.4212], ["C", 0.8333, 0.6667, 0.4212], ["C", 0.8333, 0.1667, 0.4212], ["Si", 1.0, 0.5, 0.3797], ["Si", 0.1667, 0.8333, 0.3797], ["Si", 0.0, 0.0, 0.3797], ["Si", 0.1667, 0.3333, 0.3797], ["Si", 0.3333, 0.6667, 0.3797], ["Si", 0.3333, 0.1667, 0.3797], ["Si", 0.5, 0.5, 0.3797], ["Si", 0.6667, 0.8333, 0.3797], ["Si", 0.5, 1.0, 0.3797], ["Si", 0.6667, 0.3333, 0.3797], ["Si", 0.8333, 0.6667, 0.3797], ["Si", 0.8333, 0.1667, 0.3797], ["C", 0.1667, 0.6667, 0.3659], ["C", 0.3333, 0.0, 0.3659], ["C", 0.1667, 0.1667, 0.3659], ["C", 0.3333, 0.5, 0.3659], ["C", 0.5, 0.8333, 0.3659], ["C", 0.5, 0.3333, 0.3659], ["C", 0.6667, 0.6667, 0.3659], ["C", 0.8333, 0.0, 0.3659], ["C", 0.6667, 0.1667, 0.3659], ["C", 0.8333, 0.5, 0.3659], ["C", 0.0, 0.8333, 0.3659], ["C", 0.0, 0.3333, 0.3659], ["H", 0.1667, 0.6667, 0.3424], ["H", 0.3333, 0.0, 0.3424], ["H", 0.1667, 0.1667, 0.3424], ["H", 0.3333, 0.5, 0.3424], ["H", 0.5, 0.8333, 0.3424], ["H", 0.5, 0.3333, 0.3424], ["H", 0.6667, 0.6667, 0.3424], ["H", 0.8333, 0.0, 0.3424], ["H", 0.6667, 0.1667, 0.3424], ["H", 0.8333, 0.5, 0.3424], ["H", 0.0, 0.8333, 0.3424], ["H", 0.0, 0.3333, 0.3424], ["Si", 0.9998, 0.5002, 0.9986], ["Si", 0.1633, 0.8313, 0.9999], ["Si", 0.0014, 0.9993, 0.9998], ["Si", 0.164, 0.332, 0.9994], ["Si", 0.3345, 0.6684, 0.9998], ["Si", 0.3323, 0.1649, 0.0013], ["Si", 0.4961, 0.4962, 0.0008], ["Si", 0.6685, 0.8347, 0.0023], ["Si", 0.4995, 0.0018, 0.9995], ["Si", 0.6663, 0.3373, 0.9988], ["Si", 0.8275, 0.6691, 0.0012], ["Si", 0.8341, 0.1656, 0.9999], ["C", 0.1667, 0.6664, 0.0131], ["C", 0.3318, 0.998, 0.0137], ["C", 0.1658, 0.1668, 0.0139], ["C", 0.3307, 0.4995, 0.0132], ["C", 0.5007, 0.8357, 0.0134], ["C", 0.4989, 0.3318, 0.0143], ["C", 0.6613, 0.6643, 0.0151], ["C", 0.8355, 0.0004, 0.0144], ["C", 0.6669, 0.1689, 0.0124], ["C", 0.8338, 0.5033, 0.0127], ["C", 0.9974, 0.8323, 0.0138], ["C", 0.9995, 0.3341, 0.0133], ["Si", 0.1665, 0.6663, 0.0548], ["Si", 0.3332, 0.9996, 0.0551], ["Si", 0.1662, 0.1668, 0.0552], ["Si", 0.3325, 0.4997, 0.055], ["Si", 0.4999, 0.8339, 0.0552], ["Si", 0.5, 0.333, 0.0553], ["Si", 0.6656, 0.6659, 0.0559], ["Si", 0.8343, 0.0004, 0.0554], ["Si", 0.6666, 0.1673, 0.0545], ["Si", 0.8336, 0.5006, 0.0547], ["Si", 0.9995, 0.8332, 0.0552], ["Si", 0.0001, 0.3336, 0.0548], ["C", 0.1667, 0.5, 0.0688], ["C", 0.3333, 0.8333, 0.0688], ["C", 0.1667, 1.0, 0.0688], ["C", 0.3333, 0.3333, 0.0688], ["C", 0.5, 0.6667, 0.0688], ["C", 0.5, 0.1667, 0.0688], ["C", 0.6667, 0.5, 0.0688], ["C", 0.8333, 0.8333, 0.0688], ["C", 0.6667, 1.0, 0.0688], ["C", 0.8333, 0.3333, 0.0688], ["C", 0.0, 0.6667, 0.0688], ["C", 0.0, 0.1667, 0.0688], ["Si", 0.1667, 0.5, 0.1103], ["Si", 0.3333, 0.8333, 0.1103], ["Si", 0.1667, 1.0, 0.1103], ["Si", 0.3333, 0.3333, 0.1103], ["Si", 0.5, 0.6667, 0.1103], ["Si", 0.5, 0.1667, 0.1103], ["Si", 0.6667, 0.5, 0.1103], ["Si", 0.8333, 0.8333, 0.1103], ["Si", 0.6667, 1.0, 0.1103], ["Si", 0.8333, 0.3333, 0.1103], ["Si", 0.0, 0.6667, 0.1103], ["Si", 0.0, 0.1667, 0.1103], ["C", 0.1667, 0.6667, 0.1241], ["C", 0.3333, 0.0, 0.1241], ["C", 0.1667, 0.1667, 0.1241], ["C", 0.3333, 0.5, 0.1241], ["C", 0.5, 0.8333, 0.1241], ["C", 0.5, 0.3333, 0.1241], ["C", 0.6667, 0.6667, 0.1241], ["C", 0.8333, 0.0, 0.1241], ["C", 0.6667, 0.1667, 0.1241], ["C", 0.8333, 0.5, 0.1241], ["C", 0.0, 0.8333, 0.1241], ["C", 0.0, 0.3333, 0.1241], ["Si", 0.1667, 0.6667, 0.1655], ["Si", 0.3333, 0.0, 0.1655], ["Si", 0.1667, 0.1667, 0.1655], ["Si", 0.3333, 0.5, 0.1655], ["Si", 0.5, 0.8333, 0.1655], ["Si", 0.5, 0.3333, 0.1655], ["Si", 0.6667, 0.6667, 0.1655], ["Si", 0.8333, 0.0, 0.1655], ["Si", 0.6667, 0.1667, 0.1655], ["Si", 0.8333, 0.5, 0.1655], ["Si", 0.0, 0.8333, 0.1655], ["Si", 0.0, 0.3333, 0.1655], ["C", 1.0, 0.5, 0.1791], ["C", 0.1667, 0.8333, 0.1791], ["C", 0.0, 0.0, 0.1791], ["C", 0.1667, 0.3333, 0.1791], ["C", 0.3333, 0.6667, 0.1791], ["C", 0.3333, 0.1667, 0.1791], ["C", 0.5, 0.5, 0.1791], ["C", 0.6667, 0.8333, 0.1791], ["C", 0.5, 1.0, 0.1791], ["C", 0.6667, 0.3333, 0.1791], ["C", 0.8333, 0.6667, 0.1791], ["C", 0.8333, 0.1667, 0.1791], ["Si", 1.0, 0.5, 0.2206], ["Si", 0.1667, 0.8333, 0.2206], ["Si", 0.0, 0.0, 0.2206], ["Si", 0.1667, 0.3333, 0.2206], ["Si", 0.3333, 0.6667, 0.2206], ["Si", 0.3333, 0.1667, 0.2206], ["Si", 0.5, 0.5, 0.2206], ["Si", 0.6667, 0.8333, 0.2206], ["Si", 0.5, 1.0, 0.2206], ["Si", 0.6667, 0.3333, 0.2206], ["Si", 0.8333, 0.6667, 0.2206], ["Si", 0.8333, 0.1667, 0.2206], ["C", 0.1667, 0.6667, 0.2344], ["C", 0.3333, 0.0, 0.2344], ["C", 0.1667, 0.1667, 0.2344], ["C", 0.3333, 0.5, 0.2344], ["C", 0.5, 0.8333, 0.2344], ["C", 0.5, 0.3333, 0.2344], ["C", 0.6667, 0.6667, 0.2344], ["C", 0.8333, 0.0, 0.2344], ["C", 0.6667, 0.1667, 0.2344], ["C", 0.8333, 0.5, 0.2344], ["C", 0.0, 0.8333, 0.2344], ["C", 0.0, 0.3333, 0.2344], ["H", 0.1667, 0.6667, 0.2579], ["H", 0.3333, 0.0, 0.2579], ["H", 0.1667, 0.1667, 0.2579], ["H", 0.3333, 0.5, 0.2579], ["H", 0.5, 0.8333, 0.2579], ["H", 0.5, 0.3333, 0.2579], ["H", 0.6667, 0.6667, 0.2579], ["H", 0.8333, 0.0, 0.2579], ["H", 0.6667, 0.1667, 0.2579], ["H", 0.8333, 0.5, 0.2579], ["H", 0.0, 0.8333, 0.2579], ["H", 0.0, 0.3333, 0.2579], ["O", 0.9903, 0.5171, 0.6361], ["O", 0.8457, 0.1557, 0.9648], ["B", 0.3847, 0.127, 0.7271], ["Hf", 0.1221, 0.8444, 0.7552], ["B", 0.083, 0.1578, 0.6515], ["O", 0.191, 0.7045, 0.7549], ["Hf", 0.9374, 0.6605, 0.8699], ["O", 0.0105, 0.9979, 0.9636], ["Hf", 0.6487, 0.8846, 0.8967], ["B", 0.3404, 0.7026, 0.9352], ["B", 0.8862, 0.5265, 0.7663], ["Hf", 0.8382, 0.3464, 0.6604], ["O", 0.0491, 0.8045, 0.9012], ["O", 0.3691, 0.0813, 0.6995], ["O", 0.4086, 0.5962, 0.8074], ["O", 0.0955, 0.764, 0.7073], ["O", 0.8494, 0.5384, 0.6801], ["B", 0.9774, 0.299, 0.713], ["O", 0.9205, 0.6709, 0.7718], ["O", 0.5287, 0.8525, 0.7956], ["O", 0.6677, 0.6927, 0.9246], ["O", 0.6807, 0.8302, 0.9663], ["O", 0.039, 0.7829, 0.8351], ["O", 0.6912, 0.6319, 0.7155], ["Hf", 0.3304, 0.3085, 0.9389], ["O", 0.3934, 0.5253, 0.6768], ["O", 0.9918, 0.3959, 0.6922], ["O", 0.2952, 0.3399, 0.8174], ["O", 0.0197, 0.0308, 0.6346], ["O", 0.6882, 0.0715, 0.8812], ["O", 0.8486, 0.5317, 0.9137], ["O", 0.667, 0.3589, 0.9636], ["O", 0.9745, 0.172, 0.8521], ["O", 0.6649, 0.3302, 0.6347], ["B", 0.4025, 0.4809, 0.8225], ["O", 0.7874, 0.2697, 0.8272], ["O", 0.7048, 0.8389, 0.6381], ["B", 0.7994, 0.2971, 0.7977], ["O", 0.4599, 0.8396, 0.9243], ["O", 0.8352, 0.1878, 0.6365], ["O", 0.498, 0.0027, 0.9636], ["O", 0.4708, 0.2697, 0.7869], ["O", 0.7395, 0.6199, 0.8643], ["O", 0.516, 0.505, 0.6356], ["B", 0.4379, 0.9558, 0.9368], ["O", 0.497, 0.0264, 0.638], ["Hf", 0.9722, 0.1393, 0.935], ["Hf", 0.9968, 0.7379, 0.6687], ["O", 0.1542, 0.8317, 0.9645], ["O", 0.0023, 0.4977, 0.9631], ["Hf", 0.7254, 0.9893, 0.7807], ["O", 0.6708, 0.2606, 0.6888], ["O", 0.3283, 0.1619, 0.9651], ["O", 0.5144, 0.3881, 0.6801], ["O", 0.267, 0.6428, 0.6887], ["O", 0.2866, 0.3559, 0.7576], ["O", 0.4903, 0.3738, 0.9116], ["B", 0.9679, 0.0716, 0.8328], ["O", 0.2336, 0.6178, 0.9171], ["O", 0.8921, 0.49, 0.7372], ["Hf", 0.0162, 0.495, 0.9196], ["O", 0.7546, 0.9095, 0.7433], ["Hf", 0.484, 0.1753, 0.6632], ["B", 0.544, 0.335, 0.7625], ["O", 0.0948, 0.372, 0.7333], ["Hf", 0.8584, 0.2533, 0.8652], ["B", 0.4719, 0.4713, 0.6641], ["Hf", 0.6869, 0.4456, 0.7109], ["B", 0.6176, 0.626, 0.857], ["Hf", 0.1531, 0.9503, 0.9308], ["O", 0.336, 0.6511, 0.6389], ["O", 0.1458, 0.2928, 0.6373], ["B", 0.5251, 0.7221, 0.7977], ["O", 0.1458, 0.8269, 0.6375], ["O", 0.8655, 0.4416, 0.79], ["B", 0.332, 0.6061, 0.6675], ["O", 0.9717, 0.4875, 0.8725], ["O", 0.6532, 0.7277, 0.7889], ["O", 0.1656, 0.3223, 0.9628], ["O", 0.964, 0.2945, 0.91], ["O", 0.073, 0.1453, 0.748], ["O", 0.161, 0.1445, 0.9179], ["O", 0.7503, 0.186, 0.778], ["Hf", 0.1188, 0.5921, 0.7187], ["O", 0.8824, 0.0301, 0.8084], ["O", 0.8351, 0.7083, 0.6353], ["Hf", 0.9363, 0.0154, 0.7134], ["Hf", 0.6695, 0.4947, 0.9328], ["O", 0.2862, 0.0574, 0.749], ["B", 0.8002, 0.805, 0.6503], ["Hf", 0.2627, 0.2001, 0.7857], ["O", 0.052, 0.0102, 0.8391], ["Hf", 0.7612, 0.7148, 0.7537], ["O", 0.3438, 0.6739, 0.964], ["O", 0.0738, 0.1407, 0.681], ["O", 0.4887, 0.4817, 0.9648], ["O", 0.3547, 0.9928, 0.9218], ["O", 0.3406, 0.1793, 0.6354], ["O", 0.509, 0.2601, 0.7353], ["B", 0.7179, 0.7439, 0.9514], ["O", 0.1383, 0.9605, 0.7956], ["O", 0.6081, 0.7461, 0.8652], ["O", 0.8431, 0.9727, 0.912], ["O", 0.7961, 0.6804, 0.9647], ["B", 0.073, 0.9117, 0.8231], ["O", 0.8718, 0.1628, 0.7147], ["O", 0.8725, 0.8438, 0.6768], ["B", 0.1542, 0.2935, 0.7457], ["O", 0.9641, 0.8702, 0.7372], ["O", 0.6549, 0.4719, 0.7589], ["O", 0.5059, 0.5079, 0.8436]]}, "structure_after_r2scan": {"lattice_angstrom": [[9.228, 5.328, 0.0], [-9.228, 5.328, 0.0], [0.0, 0.0, 45.651]], "sites_fractional": [["Si", 0.0017, 0.5052, 0.6006], ["Si", 0.166, 0.8336, 0.6014], ["Si", 0.0052, 0.0061, 0.5987], ["Si", 0.1625, 0.3249, 0.6015], ["Si", 0.3351, 0.6625, 0.6029], ["Si", 0.334, 0.1674, 0.5996], ["Si", 0.5011, 0.4976, 0.6], ["Si", 0.6731, 0.8345, 0.6014], ["Si", 0.4996, 0.0027, 0.6019], ["Si", 0.6657, 0.3325, 0.5987], ["Si", 0.8323, 0.6708, 0.5982], ["Si", 0.8325, 0.1684, 0.6003], ["C", 0.1711, 0.6685, 0.5878], ["C", 0.3323, 0.9986, 0.587], ["C", 0.1695, 0.168, 0.5851], ["C", 0.3313, 0.4955, 0.5882], ["C", 0.5024, 0.8332, 0.5898], ["C", 0.5006, 0.3334, 0.5856], ["C", 0.6649, 0.6669, 0.5861], ["C", 0.8346, 0.0019, 0.5868], ["C", 0.666, 0.1656, 0.586], ["C", 0.8337, 0.5031, 0.5866], ["C", 0.0011, 0.8357, 0.5862], ["C", 0.0013, 0.3359, 0.5874], ["Si", 0.168, 0.667, 0.5459], ["Si", 0.3329, 0.9994, 0.5456], ["Si", 0.1674, 0.1672, 0.5446], ["Si", 0.3321, 0.4985, 0.546], ["Si", 0.5005, 0.8334, 0.5464], ["Si", 0.4998, 0.3331, 0.5448], ["Si", 0.666, 0.6667, 0.5449], ["Si", 0.833, 0.0003, 0.5453], ["Si", 0.6661, 0.1659, 0.5451], ["Si", 0.8333, 0.5005, 0.5451], ["Si", 0.0007, 0.8341, 0.545], ["Si", 0.0006, 0.3341, 0.5457], ["C", 0.1667, 0.5, 0.5315], ["C", 0.3333, 0.8333, 0.5315], ["C", 0.1667, 1.0, 0.5315], ["C", 0.3333, 0.3333, 0.5315], ["C", 0.5, 0.6667, 0.5315], ["C", 0.5, 0.1667, 0.5315], ["C", 0.6667, 0.5, 0.5315], ["C", 0.8333, 0.8333, 0.5315], ["C", 0.6667, 1.0, 0.5315], ["C", 0.8333, 0.3333, 0.5315], ["C", 0.0, 0.6667, 0.5315], ["C", 0.0, 0.1667, 0.5315], ["Si", 0.1667, 0.5, 0.49], ["Si", 0.3333, 0.8333, 0.49], ["Si", 0.1667, 1.0, 0.49], ["Si", 0.3333, 0.3333, 0.49], ["Si", 0.5, 0.6667, 0.49], ["Si", 0.5, 0.1667, 0.49], ["Si", 0.6667, 0.5, 0.49], ["Si", 0.8333, 0.8333, 0.49], ["Si", 0.6667, 1.0, 0.49], ["Si", 0.8333, 0.3333, 0.49], ["Si", 0.0, 0.6667, 0.49], ["Si", 0.0, 0.1667, 0.49], ["C", 0.1667, 0.6667, 0.4762], ["C", 0.3333, 0.0, 0.4762], ["C", 0.1667, 0.1667, 0.4762], ["C", 0.3333, 0.5, 0.4762], ["C", 0.5, 0.8333, 0.4762], ["C", 0.5, 0.3333, 0.4762], ["C", 0.6667, 0.6667, 0.4762], ["C", 0.8333, 0.0, 0.4762], ["C", 0.6667, 0.1667, 0.4762], ["C", 0.8333, 0.5, 0.4762], ["C", 0.0, 0.8333, 0.4762], ["C", 0.0, 0.3333, 0.4762], ["Si", 0.1667, 0.6667, 0.4348], ["Si", 0.3333, 0.0, 0.4348], ["Si", 0.1667, 0.1667, 0.4348], ["Si", 0.3333, 0.5, 0.4348], ["Si", 0.5, 0.8333, 0.4348], ["Si", 0.5, 0.3333, 0.4348], ["Si", 0.6667, 0.6667, 0.4348], ["Si", 0.8333, 0.0, 0.4348], ["Si", 0.6667, 0.1667, 0.4348], ["Si", 0.8333, 0.5, 0.4348], ["Si", 0.0, 0.8333, 0.4348], ["Si", 0.0, 0.3333, 0.4348], ["C", 1.0, 0.5, 0.4212], ["C", 0.1667, 0.8333, 0.4212], ["C", 0.0, 0.0, 0.4212], ["C", 0.1667, 0.3333, 0.4212], ["C", 0.3333, 0.6667, 0.4212], ["C", 0.3333, 0.1667, 0.4212], ["C", 0.5, 0.5, 0.4212], ["C", 0.6667, 0.8333, 0.4212], ["C", 0.5, 1.0, 0.4212], ["C", 0.6667, 0.3333, 0.4212], ["C", 0.8333, 0.6667, 0.4212], ["C", 0.8333, 0.1667, 0.4212], ["Si", 1.0, 0.5, 0.3797], ["Si", 0.1667, 0.8333, 0.3797], ["Si", 0.0, 0.0, 0.3797], ["Si", 0.1667, 0.3333, 0.3797], ["Si", 0.3333, 0.6667, 0.3797], ["Si", 0.3333, 0.1667, 0.3797], ["Si", 0.5, 0.5, 0.3797], ["Si", 0.6667, 0.8333, 0.3797], ["Si", 0.5, 1.0, 0.3797], ["Si", 0.6667, 0.3333, 0.3797], ["Si", 0.8333, 0.6667, 0.3797], ["Si", 0.8333, 0.1667, 0.3797], ["C", 0.1667, 0.6667, 0.3659], ["C", 0.3333, 0.0, 0.3659], ["C", 0.1667, 0.1667, 0.3659], ["C", 0.3333, 0.5, 0.3659], ["C", 0.5, 0.8333, 0.3659], ["C", 0.5, 0.3333, 0.3659], ["C", 0.6667, 0.6667, 0.3659], ["C", 0.8333, 0.0, 0.3659], ["C", 0.6667, 0.1667, 0.3659], ["C", 0.8333, 0.5, 0.3659], ["C", 0.0, 0.8333, 0.3659], ["C", 0.0, 0.3333, 0.3659], ["H", 0.1667, 0.6667, 0.3424], ["H", 0.3333, 0.0, 0.3424], ["H", 0.1667, 0.1667, 0.3424], ["H", 0.3333, 0.5, 0.3424], ["H", 0.5, 0.8333, 0.3424], ["H", 0.5, 0.3333, 0.3424], ["H", 0.6667, 0.6667, 0.3424], ["H", 0.8333, 0.0, 0.3424], ["H", 0.6667, 0.1667, 0.3424], ["H", 0.8333, 0.5, 0.3424], ["H", 0.0, 0.8333, 0.3424], ["H", 0.0, 0.3333, 0.3424], ["Si", 0.9994, 0.4986, 0.9984], ["Si", 0.1633, 0.83, 0.9999], ["Si", 0.0012, 0.998, 0.9999], ["Si", 0.164, 0.3311, 0.9992], ["Si", 0.3339, 0.667, 0.9997], ["Si", 0.3322, 0.1637, 0.0011], ["Si", 0.4958, 0.4951, 0.0007], ["Si", 0.668, 0.8336, 0.0021], ["Si", 0.4993, 0.0004, 0.9993], ["Si", 0.6662, 0.3356, 0.9987], ["Si", 0.8278, 0.6681, 0.0011], ["Si", 0.8337, 0.1642, 0.9996], ["C", 0.1663, 0.665, 0.0129], ["C", 0.3318, 0.9971, 0.0135], ["C", 0.1659, 0.166, 0.0138], ["C", 0.3307, 0.4988, 0.013], ["C", 0.5002, 0.8343, 0.0133], ["C", 0.4989, 0.3308, 0.0141], ["C", 0.6613, 0.6635, 0.0149], ["C", 0.8349, 0.9993, 0.0143], ["C", 0.6666, 0.1674, 0.0122], ["C", 0.8337, 0.5022, 0.0126], ["C", 0.9975, 0.8312, 0.0138], ["C", 0.9991, 0.3328, 0.0131], ["Si", 0.1664, 0.666, 0.0547], ["Si", 0.3332, 0.9994, 0.055], ["Si", 0.1662, 0.1666, 0.0551], ["Si", 0.3324, 0.4995, 0.0549], ["Si", 0.4998, 0.8336, 0.055], ["Si", 0.4999, 0.3327, 0.0552], ["Si", 0.6654, 0.6656, 0.0557], ["Si", 0.8341, 0.0002, 0.0553], ["Si", 0.6666, 0.167, 0.0544], ["Si", 0.8336, 0.5005, 0.0546], ["Si", 0.9994, 0.8329, 0.0552], ["Si", 0.0001, 0.3333, 0.0547], ["C", 0.1667, 0.5, 0.0688], ["C", 0.3333, 0.8333, 0.0688], ["C", 0.1667, 1.0, 0.0688], ["C", 0.3333, 0.3333, 0.0688], ["C", 0.5, 0.6667, 0.0688], ["C", 0.5, 0.1667, 0.0688], ["C", 0.6667, 0.5, 0.0688], ["C", 0.8333, 0.8333, 0.0688], ["C", 0.6667, 1.0, 0.0688], ["C", 0.8333, 0.3333, 0.0688], ["C", 0.0, 0.6667, 0.0688], ["C", 0.0, 0.1667, 0.0688], ["Si", 0.1667, 0.5, 0.1103], ["Si", 0.3333, 0.8333, 0.1103], ["Si", 0.1667, 1.0, 0.1103], ["Si", 0.3333, 0.3333, 0.1103], ["Si", 0.5, 0.6667, 0.1103], ["Si", 0.5, 0.1667, 0.1103], ["Si", 0.6667, 0.5, 0.1103], ["Si", 0.8333, 0.8333, 0.1103], ["Si", 0.6667, 1.0, 0.1103], ["Si", 0.8333, 0.3333, 0.1103], ["Si", 0.0, 0.6667, 0.1103], ["Si", 0.0, 0.1667, 0.1103], ["C", 0.1667, 0.6667, 0.1241], ["C", 0.3333, 0.0, 0.1241], ["C", 0.1667, 0.1667, 0.1241], ["C", 0.3333, 0.5, 0.1241], ["C", 0.5, 0.8333, 0.1241], ["C", 0.5, 0.3333, 0.1241], ["C", 0.6667, 0.6667, 0.1241], ["C", 0.8333, 0.0, 0.1241], ["C", 0.6667, 0.1667, 0.1241], ["C", 0.8333, 0.5, 0.1241], ["C", 0.0, 0.8333, 0.1241], ["C", 0.0, 0.3333, 0.1241], ["Si", 0.1667, 0.6667, 0.1655], ["Si", 0.3333, 0.0, 0.1655], ["Si", 0.1667, 0.1667, 0.1655], ["Si", 0.3333, 0.5, 0.1655], ["Si", 0.5, 0.8333, 0.1655], ["Si", 0.5, 0.3333, 0.1655], ["Si", 0.6667, 0.6667, 0.1655], ["Si", 0.8333, 0.0, 0.1655], ["Si", 0.6667, 0.1667, 0.1655], ["Si", 0.8333, 0.5, 0.1655], ["Si", 0.0, 0.8333, 0.1655], ["Si", 0.0, 0.3333, 0.1655], ["C", 1.0, 0.5, 0.1791], ["C", 0.1667, 0.8333, 0.1791], ["C", 0.0, 0.0, 0.1791], ["C", 0.1667, 0.3333, 0.1791], ["C", 0.3333, 0.6667, 0.1791], ["C", 0.3333, 0.1667, 0.1791], ["C", 0.5, 0.5, 0.1791], ["C", 0.6667, 0.8333, 0.1791], ["C", 0.5, 1.0, 0.1791], ["C", 0.6667, 0.3333, 0.1791], ["C", 0.8333, 0.6667, 0.1791], ["C", 0.8333, 0.1667, 0.1791], ["Si", 1.0, 0.5, 0.2206], ["Si", 0.1667, 0.8333, 0.2206], ["Si", 0.0, 0.0, 0.2206], ["Si", 0.1667, 0.3333, 0.2206], ["Si", 0.3333, 0.6667, 0.2206], ["Si", 0.3333, 0.1667, 0.2206], ["Si", 0.5, 0.5, 0.2206], ["Si", 0.6667, 0.8333, 0.2206], ["Si", 0.5, 1.0, 0.2206], ["Si", 0.6667, 0.3333, 0.2206], ["Si", 0.8333, 0.6667, 0.2206], ["Si", 0.8333, 0.1667, 0.2206], ["C", 0.1667, 0.6667, 0.2344], ["C", 0.3333, 0.0, 0.2344], ["C", 0.1667, 0.1667, 0.2344], ["C", 0.3333, 0.5, 0.2344], ["C", 0.5, 0.8333, 0.2344], ["C", 0.5, 0.3333, 0.2344], ["C", 0.6667, 0.6667, 0.2344], ["C", 0.8333, 0.0, 0.2344], ["C", 0.6667, 0.1667, 0.2344], ["C", 0.8333, 0.5, 0.2344], ["C", 0.0, 0.8333, 0.2344], ["C", 0.0, 0.3333, 0.2344], ["H", 0.1667, 0.6667, 0.2579], ["H", 0.3333, 0.0, 0.2579], ["H", 0.1667, 0.1667, 0.2579], ["H", 0.3333, 0.5, 0.2579], ["H", 0.5, 0.8333, 0.2579], ["H", 0.5, 0.3333, 0.2579], ["H", 0.6667, 0.6667, 0.2579], ["H", 0.8333, 0.0, 0.2579], ["H", 0.6667, 0.1667, 0.2579], ["H", 0.8333, 0.5, 0.2579], ["H", 0.0, 0.8333, 0.2579], ["H", 0.0, 0.3333, 0.2579], ["O", 0.9883, 0.5155, 0.6363], ["O", 0.8447, 0.1532, 0.9645], ["B", 0.3792, 0.1118, 0.7258], ["Hf", 0.1212, 0.8244, 0.7532], ["B", 0.0801, 0.1515, 0.6516], ["O", 0.1858, 0.6806, 0.7533], ["Hf", 0.9341, 0.6565, 0.8711], ["O", 0.0099, 0.9952, 0.9637], ["Hf", 0.6484, 0.8771, 0.8973], ["B", 0.3387, 0.6998, 0.9351], ["B", 0.882, 0.5064, 0.7658], ["Hf", 0.8364, 0.3373, 0.66], ["O", 0.0493, 0.802, 0.9018], ["O", 0.3654, 0.0698, 0.698], ["O", 0.4017, 0.5796, 0.8081], ["O", 0.0915, 0.7484, 0.7065], ["O", 0.8497, 0.5256, 0.6809], ["B", 0.9761, 0.2801, 0.7129], ["O", 0.9175, 0.6512, 0.7707], ["O", 0.5148, 0.8326, 0.7947], ["O", 0.6674, 0.6911, 0.9245], ["O", 0.6804, 0.8283, 0.966], ["O", 0.0223, 0.7944, 0.8374], ["O", 0.695, 0.6196, 0.7156], ["Hf", 0.3305, 0.3075, 0.9387], ["O", 0.3988, 0.5233, 0.6764], ["O", 0.9872, 0.3745, 0.6917], ["O", 0.2994, 0.3266, 0.818], ["O", 0.0176, 0.0257, 0.6344], ["O", 0.6922, 0.0643, 0.881], ["O", 0.8485, 0.5296, 0.9137], ["O", 0.6675, 0.3553, 0.9634], ["O", 0.9795, 0.1667, 0.8506], ["O", 0.6653, 0.3252, 0.6345], ["B", 0.4013, 0.4673, 0.8232], ["O", 0.7844, 0.2548, 0.8276], ["O", 0.7074, 0.8337, 0.6377], ["B", 0.7928, 0.2784, 0.7979], ["O", 0.459, 0.8361, 0.9242], ["O", 0.8336, 0.1809, 0.6358], ["O", 0.4984, 0.0008, 0.9633], ["O", 0.465, 0.2462, 0.7864], ["O", 0.7366, 0.6143, 0.8658], ["O", 0.5187, 0.4999, 0.6352], ["B", 0.4376, 0.9529, 0.9367], ["O", 0.4963, 0.0206, 0.6373], ["Hf", 0.9724, 0.1352, 0.9353], ["Hf", 0.9951, 0.7229, 0.6673], ["O", 0.155, 0.8291, 0.9645], ["O", 0.0014, 0.4939, 0.9627], ["Hf", 0.7128, 0.967, 0.7804], ["O", 0.6687, 0.2487, 0.6881], ["O", 0.3278, 0.1602, 0.9648], ["O", 0.516, 0.382, 0.6796], ["O", 0.2606, 0.6286, 0.6875], ["O", 0.2832, 0.3349, 0.759], ["O", 0.4919, 0.3699, 0.9118], ["B", 0.9697, 0.0711, 0.8299], ["O", 0.2323, 0.6154, 0.9168], ["O", 0.8856, 0.4681, 0.7368], ["Hf", 0.015, 0.4899, 0.9194], ["O", 0.7515, 0.8924, 0.7433], ["Hf", 0.4822, 0.1675, 0.6621], ["B", 0.5374, 0.3147, 0.7622], ["O", 0.0965, 0.3537, 0.7324], ["Hf", 0.8614, 0.2455, 0.8652], ["B", 0.4757, 0.4671, 0.6637], ["Hf", 0.6835, 0.4297, 0.711], ["B", 0.6143, 0.6184, 0.858], ["Hf", 0.154, 0.9492, 0.9314], ["O", 0.3394, 0.648, 0.6384], ["O", 0.1433, 0.287, 0.6374], ["B", 0.5148, 0.7042, 0.7975], ["O", 0.1456, 0.8241, 0.637], ["O", 0.8605, 0.4218, 0.7896], ["B", 0.3332, 0.5996, 0.6667], ["O", 0.9692, 0.4825, 0.8723], ["O", 0.6432, 0.7116, 0.7883], ["O", 0.1657, 0.3204, 0.9626], ["O", 0.9668, 0.2906, 0.9095], ["O", 0.0678, 0.127, 0.7492], ["O", 0.1619, 0.1423, 0.9179], ["O", 0.7395, 0.1646, 0.7788], ["Hf", 0.1108, 0.5724, 0.7172], ["O", 0.8593, 0.0038, 0.8106], ["O", 0.8338, 0.699, 0.635], ["Hf", 0.9336, 0.9995, 0.7139], ["Hf", 0.6695, 0.4917, 0.9333], ["O", 0.2793, 0.0395, 0.7471], ["B", 0.8004, 0.7972, 0.6501], ["Hf", 0.257, 0.1783, 0.7877], ["O", 0.0856, 0.0438, 0.8272], ["Hf", 0.7582, 0.698, 0.7539], ["O", 0.3419, 0.6704, 0.9638], ["O", 0.0694, 0.1322, 0.6812], ["O", 0.4892, 0.4798, 0.9646], ["O", 0.3544, 0.9895, 0.9216], ["O", 0.3402, 0.1761, 0.635], ["O", 0.5036, 0.2433, 0.7345], ["B", 0.718, 0.7417, 0.9514], ["O", 0.1519, 0.9304, 0.7941], ["O", 0.6035, 0.7383, 0.8656], ["O", 0.8448, 0.9685, 0.9121], ["O", 0.797, 0.6789, 0.9645], ["B", 0.08, 0.911, 0.8201], ["O", 0.8682, 0.1451, 0.7157], ["O", 0.8723, 0.833, 0.6766], ["B", 0.1519, 0.2751, 0.7465], ["O", 0.9609, 0.8542, 0.7377], ["O", 0.6482, 0.4524, 0.7589], ["O", 0.5057, 0.4994, 0.8444]]}, "definitions": "The barrier for holes is the channel's valence edge less the insulator's, and that for electrons is the insulator's conduction edge less the channel's. By our own rule, the glass's valence edge passes over one filled level for every 20 anions, which in oxides usually puts it 0.2 to 0.7 eV under the highest, and with nitrogen can put it further. Its conduction edge passes over up to as many empty levels that are spread over fewer than ten atoms.", "run_times": ["r²SCAN and HSE06 on the channel's crystal (8 atoms): 8 s on 16 vCPUs (Intel Xeon).", "melt, quench and vibrations of the glass with PET-MAD, 6 runs (110 atoms): 899 to 1,088 s each on 4 vCPUs (Intel Xeon).", "r²SCAN relaxation of the glass in the DFT code, 6 runs (110 atoms): 247 to 1,365 s each on 16 vCPUs (AMD EPYC, Intel Xeon).", "levels of the glass in the DFT code, once with HSE06 and twice with dielectric-dependent PBE0, 6 runs (110 atoms): 320 to 625 s each on 16 vCPUs (AMD EPYC, Intel Xeon).", "melt and quench of the insulator on the channel with PET-MAD, 10 runs (279 atoms): 681 to 1,818 s each on 16 vCPUs (AMD EPYC, Intel Xeon).", "r²SCAN relaxation of the stack in the DFT code, 10 runs (375 atoms): 219 to 516 s each on 16 vCPUs (AMD EPYC)."]}